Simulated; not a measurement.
{"formula": "Sc6Mg5Bi", "space_group": "Cmmm", "property": "Bader charges", "method": {"name": "r²SCAN, with Bader's analysis of the density", "program": "our DFT code", "known_error": "In our tests on over 100 crystals, our DFT code's and VASP's mean charges of an element differed by 0.01 e in the median, and by about 0.3 e at most, in perchlorates, where our DFT code's match a calculation with all the electrons."}, "notes": ["Sites are numbered by element in the order of the structure's list, and are given only where an element's atoms differ by 0.05 e or more.", "A Bader charge is not an oxidation state: in a salt it's usually smaller, and in an alloy it also counts how the atoms share the space.", "Our own script averages the atoms' charges, and gives any maximum of the density on a bond between two like atoms of a non-metal or metalloid to those atoms.", "Electrons between the atoms, as in an electride, count as an atom's unless the density has a maximum there.", "The values leave out spin–orbit coupling."], "caution": "The crystal's structure or ground state is in some doubt; see the notes after the results.", "values": {"mean_charges_e": {"Sc": 0.94, "Mg": -0.67, "Bi": -2.24}, "charges_of_unlike_sites_e": {"Mg1": -1.31, "Mg2": -0.18, "Mg3": -0.85}, "mean_basin_volumes_Å3": {"Sc": 17.7, "Mg": 25.6, "Bi": 44.2}}, "structure": {"cell": {"a": 5.162, "b": 15.501, "c": 6.96}, "sites": [["Sc", "4k", 0, 0, 0.2486], ["Sc", "8n", 0, 0.3313, 0.2434], ["Mg", "2b", 0.5, 0, 0], ["Mg", "4i", 0, 0.1641, 0], ["Mg", "4j", 0, 0.1736, 0.5], ["Bi", "2c", 0.5, 0, 0.5]], "relaxed_in": "r²SCAN", "starting_structure": "a calculated one from the Alexandria database"}, "ground_state": {"method": "r²SCAN", "program": "our DFT code", "energy_above_hull_meV_per_atom": 34, "magnetic_order": "antiferromagnetic"}, "notes_on_the_results": {"notes": ["The remaining notes are on the crystal's structure and ground state.", "DFT often gives a metal weak moments that the real one lacks, so this one's may not be real.", "In its magnetic order, a distortion strains the crystal by up to 1.6% and shifts atoms by up to 0.03 Å, which is averaged out in the structure that is given."]}, "run_times": {"this_property": ["Our DFT code, r²SCAN single point with Bader charges (24 atoms, 192 k-points, spin-polarised): 2.3 min on 16 vCPUs (AMD EPYC)."]}}